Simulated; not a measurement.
{"formula": "La3InO6", "space_group": "Cmc2_1", "property": "point defect", "of": {"defect": "O vacancy", "site": ["O", "8b", 0.1594, 0.0135, 0.2732]}, "method": {"name": "r²SCAN supercell at one k-point, searched from several starting structures in PBEsol, corrected for its size, and set against HSE06's band edges", "program": "VASP 6.6.1, with our DFT code for the band edges and the permittivity, and pydefect 0.10.1 for the correction", "known_error": "Seven anion vacancies' levels were 0.6 eV from measured ones on average; formation energies were 0.5 eV off for Schottky and Frenkel pairs, nearly all in halides, and a like calculation of neutral oxygen vacancies was 0.8 eV off."}, "notes": ["The remaining notes are on the crystal's structure and ground state.", "The gap in r²SCAN is typically 20 to 30% too narrow, by our tests."], "caution": "Some of these results are doubtful; see the notes after them.", "structure": {"cell": {"a": 9.466, "b": 11.902, "c": 5.842}, "sites": [["La", "4a", 0, 0.1034, 0], ["La", "8b", 0.1958, 0.3934, 0.0432], ["In", "4a", 0, 0.314, 0.5678], ["O", "4a", 0, 0.2823, 0.2256], ["O", "4a", 0, 0.4681, 0.734], ["O", "8b", 0.1594, 0.0135, 0.2732], ["O", "8b", 0.1595, 0.2365, 0.7569]], "relaxed_in": "r²SCAN", "starting_structure": "a calculated one from the Alexandria database"}, "values": {"host_band_gap_eV": 4.28, "stable_charges": [2, 1, 0], "further_charges_may_be_stable": true, "transition_levels": [{"charges": "+2/+1", "above_valence_band_eV": 3.45, "below_conduction_band_eV": 0.83}, {"charges": "+1/0", "above_valence_band_eV": 3.54, "below_conduction_band_eV": 0.73}], "formation_energy_with_fermi_level_at_valence_band_top_eV": {"+2": -4.27, "+1": -0.82, "0": 2.72}, "formation_energy_with_fermi_level_in_mid_gap_eV": 0.01, "growth_for_these_energies": {"favours_the_defect": "most", "chemical_potentials_from_elements_at_0_K_eV": {"O": -3.19}, "in_equilibrium_with": ["the phases into which the crystal would decompose, in its place", "elemental In", "solid La₂O₃ from the Materials Project", "solid LaInO₃ from the Materials Project"]}, "opposite_growth": {"chemical_potentials_from_elements_at_0_K_eV": {"O": -1.1}, "in_equilibrium_with": ["the phases into which the crystal would decompose, in its place", "O₂ gas at 1000 K and 1 bar"], "adds_to_formation_energy_eV": 2.09}, "unpaired_electrons": {"+2": 0, "+1": 1, "0": 0}, "capture_of_a_carrier": {"charge_before": 1, "captures": "hole", "zero_phonon_line_eV": 3.45, "relaxation_energy_eV": 0.84, "mean_phonon_energy_meV": 41, "huang_rhys_factor": 20.2, "classical_barrier_to_nonradiative_capture_eV": 2.03, "emission_peak_if_radiative_eV": 2.61, "emission_width_at_300_K_eV": 0.54}}, "ground_state": {"method": "r²SCAN", "program": "our DFT code", "energy_above_hull_meV_per_atom": 29, "magnetic_order": "none"}, "notes_on_the_results": {"notes": ["Charges from +2 to 0 were calculated, in a supercell of 60 atoms whose images lie 9.6 Å apart. There, at one mean-value k-point, away from Γ, VASP relaxed eight defect structures with PBEsol, and then, with r²SCAN, the best at each charge that the defect held. A relaxation stops, often at its first step in the second functional, once it is predicted to gain under 4 meV more in the first or 8 meV in the second, and that gain is counted. One that runs out of steps may have up to 50 meV left. The size correction (after Kumagai and Oba) uses a static permittivity of 17.3 to 18.4 by axis. Of three sites it is on the one that is lowest at a charge of +2, by 0.36 and 0.46 eV in PBEsol. Its other charges were started only there, and on another site its levels may differ. Of the four sites that O has, only three were calculated.", "Aligned by the mean electrostatic potential, HSE06's valence-band top lies 0.68 eV below r²SCAN's, and its conduction-band bottom 0.30 eV above r²SCAN's, whose gap is 3.30 eV with the supercell's settings. Unless it is said below, a deep level stays put while those edges move, so its depth changes by that edge's shift.", "At a charge of +2, its 4 nearest La (at first 2.37 to 2.44 Å away) move about 0.2 Å outwards. At a charge of +1, with one unpaired electron and 71% of the atoms' spin on four La, its 4 nearest La (at first 2.37 to 2.44 Å away) move about 0.1 Å outwards. At a charge of 0, its 4 nearest La (at first 2.37 to 2.44 Å away) move about 0.25 Å outwards.", "These energies put the crystal 29 meV per atom above its competing phases of other formulas, which is within the functional's error, so it is taken as level with them, which narrows the chemical potentials' range or fixes them.", "At a charge of +1 the defect can capture a hole from the valence-band top, which frees 3.45 eV. The atoms then move, by 3.0 amu^½ Å in mass-weighted distance, and give 0.84 eV to phonons, so the emission peaks at 2.61 eV. Of that relaxation, 0.38 eV is the correction for the cell's size, mostly for the ions' polarisation beyond it. The motion and its forces are only those within the cell. By the forces that set off that motion, the phonons' mean energy is 41 meV, and so the Huang–Rhys factor is 20. That makes the band 0.44 eV wide at half its height in the cold, and 0.54 eV at 300 K. The two states' parabolas cross 2.0 eV up, which is the classical barrier to capture without light. Any error in HSE06's gap passes into these energies. Stiff modes rule the phonons' mean energy, so the Huang–Rhys factor is a lower bound. The hole is taken from its band's edge, though by this method it first traps itself in this crystal, by 0.50 eV, which would lower the zero-phonon line by as much. In our tests in GaN, this method's emission peaks were 0.15 to 0.9 eV too low.", "No run was made at a negative charge, since the search stops where PBEsol shows no level of the defect's own for more electrons, so such a state isn't ruled out.", "O₂ is taken as no richer than at 1000 K and 1 bar, and all else is at 0 K. With the Fermi level less than 2.14 eV above the valence-band top its energy is below zero, so it would form until it had pushed the Fermi level back.", "The charge +1 is stable by only 0.05 eV, which is within this method's error, so it may not be stable at all. HSE06 often makes so wide a gap too narrow, by a few tenths of an eV or, in the widest, by over 2 eV, so levels may lie further from one edge or both than is given, and one just inside the true gap may be missed. The edges' error also passes into the formation energies of charged states, and of those with a shallow or localised carrier."]}, "run_times": {"this_property": ["Our DFT code, r²SCAN single point (20 atoms, 32 k-points): 20 s on 4 vCPUs (Intel Xeon Platinum 8488C).", "Our DFT code, HSE06 single point with band energies (20 atoms, 16 k-points, bands at 2 k-points): 47 s on 16 vCPUs (AMD EPYC 9R45).", "Our DFT code, r²SCAN single point with band energies (20 atoms, 54 k-points, bands at 4 k-points): 64 s on 4 vCPUs (AMD EPYC 7R43).", "Our DFT code, r²SCAN DFPT Γ-point phonons, permittivity and Born charges with their ground state (20 atoms, 32 k-points, further k-points of its own for the field's response): 1.7 min on 16 vCPUs (AMD EPYC).", "pydefect, finite-size charge corrections, 10 runs: 2 to 3 s each on 4 vCPUs, summing to 23 s.", "Its runs, timed or not, include those on the perfect crystal, and any on an element, but not those behind its hull of competing phases."]}}